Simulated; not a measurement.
{"subject": "Diffusion of one Co adatom on Al(111) with Pd in a quarter of its top layer", "series": ["Adatoms on Al(111) with Pd in a quarter of its top layer, in which the adatom changes", "Co adatoms on Al(111), with a solute in a quarter of its top layer, in which the solute changes"], "substrate": "The cell has Al₆₀Pd₄ and one adatom, in 11.28 × 11.28 Å at 60°, and is 22.4 Å high. It was cut from the fcc crystal (a = 3.990 Å in r²SCAN+rVV10), with close-packed rows along x, and its lowest 32 atoms are held. The added element's arrangement is a chosen model, p(2×2), and wasn't compared with others, such as mixed, clustered or misfitted ones. The clean slab was relaxed in each semilocal method, also from one random shake, which found nothing lower by over 0.02 eV. No other reconstruction was tried, whatever the real face does.", "method": {"r²SCAN+rVV10": "Plane-wave PAW in the DFT code, with a cutoff of 510 eV (the middle of a smooth one), 3 × 3 k-points centred on Γ, Gaussian smearing of 0.15 eV extrapolated to zero, and a dipole correction. Spin is collinear, with a free moment. Each site and saddle is converged to 0.03 eV/Å on DFT's own forces, and each saddle's DFT curvature along its path is negative or nearly zero, unless a doubt says otherwise. Forces had an SCF tolerance of 1e-6 eV an atom, which is looser than the default. Each energy had the default, and the program's search for lower electronic states.", "PBEsol": "Converged in the same way at its own lattice constant (+0.6%), with a cutoff of 420 eV. Its points began at r²SCAN+rVV10's, and it had no search of its own for other sites or paths.", "RPBE": "Converged in the same way at its own lattice constant (+1.9%), with a cutoff of 420 eV. Its points began at r²SCAN+rVV10's, and it had no search of its own for other sites or paths.", "search": "The learned potential PET-OMat-S v1.0.0, corrected to this case's 52 r²SCAN+rVV10 points, proposed the structures. From 9 unlike places it found 2 sites and traced 2 paths between sites, and 5 exchanges with one surface atom, of which DFT followed the lowest if it came within about 0.6 eV of the hops. Every energy here is DFT's, but which sites a saddle joins, and the stability of each point in other directions, rest on that corrected potential.", "left_out": "The energies have no zero-point or thermal part, and no spin–orbit coupling. The cell is neutral, and the surface has no defects but those named."}, "known_errors": ["No measurement on a strained, capped, alloyed or partly covered metal was compared. Against 87 measured barriers on flat faces, mostly of metals, r²SCAN+rVV10's median error is 26% (0.08 eV), more often too high than too low, which misses our mark of 20%. Between cases that share an adatom or a substrate and differ by over 0.1 eV, it has the right order in 169 of 186 pairs, with a mean error of 47% of the mean difference. The measurements have errors too, and those of different laboratories sometimes differ severalfold. On the 67 that all three have, the median errors are 25% in r²SCAN+rVV10, 26% in PBEsol and 19% in RPBE.", "Against 26 measured adsorption energies of metal atoms, nearly all on metals, r²SCAN+rVV10's median error is 26% (0.53 eV; always guessing the measured median gives 15%), and it binds too strongly in 21. That misses our mark of 10%.", "A harder search from other starts, begun on another potential, was made for 24 random cases of this sort. It changed none of 31 barriers by over 0.03 eV, and 2 more had a value in only one of the searches. Rearranged structures are only met by chance, and it met one over 0.1 eV below the usual search's lowest in 1 of those cases. In one its lowest site was 1.6 eV (20%) higher.", "In 15 random cases on flat metals, two more layers with a finer k-mesh and more vacuum changed barriers by a mean of 0.01 eV (2% of their mean size) and at most 0.03 eV, and adsorption energies by a mean of 0.04 eV (1% or less of their mean size) and at most 0.14 eV. In 1 case the larger cell gave no barrier. In one more the two cells' lowest sites were unlike structures, 2.8 eV apart.", "In 11 random cases on flat metals, a wider cell changed barriers by a mean of 0.01 eV (3% of their mean size) and at most 0.07 eV, and adsorption energies by a mean of 0.04 eV (1% of their mean size) and at most 0.11 eV. In one more the two cells' lowest sites were unlike structures, 1.1 eV apart."], "meanings": "An adsorption energy is from the clean slab and the free atom, and is negative where the atom binds. A barrier for hopping is the highest saddle on the lowest route that was found from the adatom's lowest site to a copy of it, less that site's energy. A structure counts as rearranged, and not as a site, if an atom of the slab has left its place, or if the adatom lies over 2 Å below where it would touch the slab from above (by covalent radii). In an exchange the adatom takes a surface atom's place, and that atom becomes the adatom. Its barrier also counts from the lowest site.", "doubts": ["Some of these results are doubtful; see the notes after them."], "energies_eV": {"barrier for exchange with a surface atom": {"r²SCAN+rVV10": 0.236, "PBEsol": 0.563, "RPBE": 0.557}, "adsorption energy": {"r²SCAN+rVV10": -3.006, "PBEsol": -4.234, "RPBE": -3.114}}, "not_found": ["The barrier for hopping in the easiest direction isn't given in r²SCAN+rVV10, PBEsol and RPBE, as r²SCAN+rVV10's lowest route runs below the site from which it starts, by 0.12 eV on the corrected potential, so the atom may be trapped on the way. That route's top lies 0.24, 0.56 and 0.56 eV above the site.", "The adsorption energy in the rearranged structure isn't given in r²SCAN+rVV10, as a structure that it uses has a whole endless row of the surface slid along, which only so small a cell allows."], "agreement_between_methods": ["The adsorption energy spans 1.228 eV among these 3 methods, or 36% of their mean size.", "They agree on the sign of each energy that more than one of them gives."], "rates_per_second": {"about": "At 25, 100, 250 and 400 °C, for crossing one copy of that saddle from the site that its barrier counts from, by transition-state theory with no tunnelling or recrossing. Every method takes r²SCAN+rVV10's prefactors, which treat the adatom alone, on a held slab, as a quantum harmonic oscillator. The prefactors haven't been checked against measurements, and an error of 0.1 eV in a barrier changes a rate 49-fold at 25 °C and 5.6-fold at 400 °C.", "exchange with a surface atom": {"prefactor": "6.6e12, 6.5e12, 6.4e12, 6.4e12 (from vibrations of 5.0, 5.0 and 5.7 THz at the site, and 4.5 and 5.0 THz across the saddle)", "r²SCAN+rVV10": "6.7e8, 4.2e9, 3.4e10, 1.1e11", "PBEsol": "2.0e3, 1.6e5, 2.4e7, 3.9e8", "RPBE": "2.5e3, 1.9e5, 2.7e7, 4.3e8", "fastest_over_slowest": "3.4e5, 2.6e4, 1.4e3, 2.8e2"}}, "routes_in_r²SCAN+rVV10": {"barrier for exchange with a surface atom": "On the corrected potential the Pd atom that is pushed out ends 5.7 Å from where the adatom was."}, "sites_and_saddles_in_r²SCAN+rVV10": {"lowest site": {"place": "an hcp hollow (above an atom of the second layer)", "nearest_neighbours_A": "3 Al at 2.26", "height_over_the_clean_slab's_outermost_atom_A": 1.56, "most_displaced_atom_of_the_slab": "Pd, by 0.16 Å", "adatom's_Hirshfeld_moment_muB": 1.08, "cell's_moment_muB": 0.93, "change_in_the_work_function_eV": -0.14, "atoms_around_the_adatom_A": "Co 0.00 0.00 0.00; Al -1.48 0.85 -1.47; Al 0.00 -1.71 -1.47; Al 1.48 0.86 -1.47; Al 0.00 0.00 -3.81; Pd 0.00 3.42 -1.79; Pd -2.96 -1.71 -1.79; Pd 2.96 -1.71 -1.79"}, "saddle of the hop, whose barrier isn't given": {"energy_over_the_lowest_site_eV": 0.236, "place": "0.2 Å from a bridge", "nearest_neighbours_A": "2 Al at 2.34, 1 Pd at 2.83", "height_over_the_clean_slab's_outermost_atom_A": 1.69, "most_displaced_atom_of_the_slab": "Al, by 0.22 Å", "adatom's_Hirshfeld_moment_muB": 2.03, "cell's_moment_muB": 2.02, "change_in_the_work_function_eV": -0.17, "adatom's_rough_share_of_the_motion_along_the_path": 0.83, "atoms_around_the_adatom_A": "Co 0.00 0.00 0.00; Al -0.53 1.51 -1.72; Al 1.04 -1.20 -1.72; Pd -1.89 -1.10 -1.79; Al 2.20 1.29 -1.50; Al -0.52 -3.57 -1.68; Al -3.36 1.35 -1.68; Al 0.91 0.54 -3.94"}, "end of the exchange": {"nearest_neighbours_A": "1 Al at 2.47, 2 Al at 2.53, 2 Al at 2.70, 2 Al at 2.80, 2 Al at 2.84", "height_over_the_clean_slab's_outermost_atom_A": -0.32, "most_displaced_atom_of_the_slab": "Pd, by 3.80 Å, with its neighbours 1 Al at 2.37, 2 Al at 2.38 Å", "place": "in the place of the atom that it pushed out", "adatom's_Hirshfeld_moment_muB": 1.15, "cell's_moment_muB": 1.2, "change_in_the_work_function_eV": -0.15, "atoms_around_the_adatom_A": "Co 0.00 0.00 0.00; Al 0.00 1.52 -1.95; Al 1.38 -0.89 -1.92; Al -1.38 -0.90 -1.92; Al -1.40 2.29 0.32; Al 1.39 2.29 0.32; Al 2.78 -0.05 0.31; Al -2.79 -0.05 0.31; Al 1.43 -2.43 0.37; Al -1.43 -2.43 0.37; Al -2.82 1.53 -2.01; Al 2.82 1.53 -2.01; Al 0.00 -3.35 -1.95; Pd 0.00 -3.39 2.00"}, "other site 1": {"energy_over_the_lowest_site_eV": 0.065, "place": "an fcc hollow (above no atom of the second layer)", "nearest_neighbours_A": "3 Al at 2.28", "height_over_the_clean_slab's_outermost_atom_A": 1.61, "most_displaced_atom_of_the_slab": "Pd, by 0.13 Å", "adatom's_Hirshfeld_moment_muB": 1.15, "cell's_moment_muB": 0.87, "change_in_the_work_function_eV": -0.12, "atoms_around_the_adatom_A": "Co 0.00 0.00 0.00; Al 1.48 -0.85 -1.52; Al -1.48 -0.85 -1.52; Al 0.00 1.70 -1.52; Pd 0.00 -3.38 -1.84; Pd 2.93 1.69 -1.84; Pd -2.93 1.69 -1.84; Al 0.00 -1.62 -3.83; Al 1.40 0.81 -3.83; Al -1.40 0.81 -3.83"}, "rearranged structure": {"energy_over_the_lowest_site_eV": -1.589, "nearest_neighbours_A": "2 Al at 2.34, 1 Al at 2.35, 1 Al at 2.37, 1 Al at 2.42, 1 Al at 2.43, 1 Al at 2.58, 1 Pd at 2.75", "height_over_the_clean_slab's_outermost_atom_A": -0.46, "most_displaced_atom_of_the_slab": "Pd, by 2.52 Å, with its neighbours 1 Al at 2.49, 1 Al at 2.50, 2 Al at 2.65, 1 Al at 2.68, 1 Al at 2.75, 1 Co at 2.75, 1 Al at 2.79, 1 Al at 2.95 Å", "adatom's_Hirshfeld_moment_muB": 0.0, "change_in_the_work_function_eV": -0.04, "atoms_around_the_adatom_A": "Co 0.00 0.00 0.00; Al -0.88 -1.13 -1.84; Al -0.38 -2.20 0.71; Al 0.61 1.33 -1.84; Al 1.76 -0.75 1.41; Al -0.44 2.31 0.56; Al -2.35 -0.18 0.56; Al 1.91 -1.12 -1.33; Pd 2.20 1.61 0.30; Al -2.19 1.28 -1.75; Al 0.54 -3.55 -1.82; Al 3.47 1.32 -1.83; Al -0.84 0.51 -4.07"}}, "clean_surface": {"work_function_eV": {"r²SCAN+rVV10": 4.14, "PBEsol": 4.11, "RPBE": 3.97}, "top_layer's_d_band_centre_from_the_Fermi_level_eV": {"r²SCAN+rVV10": {"Pd": -3.28}}}, "free_atom": {"moment_muB": {"r²SCAN+rVV10": 3.0, "PBEsol": 3.0, "RPBE": 3.0}}, "notes_on_the_results": {"doubts": ["The search in r²SCAN+rVV10 ended with a site or path that DFT hadn't converged and that might change a barrier.", "The search met a structure in which the atom has gone beneath the surface, or displaced or reacted with its atoms, and which is 1.59 eV lower in r²SCAN+rVV10. So any barriers are those of a metastable adatom, and the barrier to that structure, which wasn't calculated, may be lower.", "The methods give the adatom unlike spins at its lowest site, with 1.1 μB in r²SCAN+rVV10, 0.0 μB in PBEsol and 0.0 μB in RPBE."]}, "run_times": ["r²SCAN+rVV10 relaxation of a bulk metal in the DFT code (1 atoms): 7 s on 8 vCPUs (AMD EPYC).", "r²SCAN+rVV10 relaxation of a clean slab (64 atoms): 115 s on 16 vCPUs (AMD EPYC).", "search for sites and paths on the learned potential PET-OMat-S v1.0.0 (65 atoms): 256 s on 8 vCPUs (AMD EPYC).", "r²SCAN+rVV10 single points that steer the search in the DFT code, 8 runs (65 atoms): 12 to 19 s each on one H100.", "search for sites and paths on the learned potential PET-OMat-S v1.0.0, corrected to the DFT points so far, 4 runs (65 atoms): 304 to 394 s each on 8 vCPUs (AMD EPYC, Intel Xeon).", "r²SCAN+rVV10 points that settle a minimum, and its search for lower states, in the DFT code, 4 runs (65 atoms): 28 to 48 s each on one H100.", "r²SCAN+rVV10 points that settle a saddle, and its search for lower states, in the DFT code, 4 runs (65 atoms): 34 to 132 s each on one H100.", "r²SCAN+rVV10 single point of a clean slab, with the search for lower states, in the DFT code (64 atoms): 20 s on one H100.", "r²SCAN+rVV10 states of a free atom in the DFT code (1 atoms): 152 s on 8 vCPUs (AMD EPYC).", "r²SCAN+rVV10 single points for the adatom's vibrations in the DFT code, 2 runs (65 atoms): 34 to 48 s each on one H100.", "PBEsol relaxation of a bulk metal in the DFT code (1 atoms): 5 s on 8 vCPUs (AMD EPYC).", "PBEsol relaxation of a clean slab, 2 runs (64 atoms): 8 to 15 s each on one H100.", "PBEsol single point of a clean slab, with the search for lower states, in the DFT code (64 atoms): 16 s on one H100.", "PBEsol states of a free atom in the DFT code (1 atoms): 26 s on 8 vCPUs (AMD EPYC).", "PBEsol points that settle a minimum, and its search for lower states, in the DFT code, 2 runs (65 atoms): 24 to 27 s each on one H100.", "PBEsol points that settle a saddle, and its search for lower states, in the DFT code, 2 runs (65 atoms): 34 to 40 s each on one H100.", "RPBE relaxation of a bulk metal in the DFT code (1 atoms): 6 s on 8 vCPUs (AMD EPYC).", "RPBE relaxation of a clean slab, 2 runs (64 atoms): 11 to 14 s each on one H100.", "RPBE single point of a clean slab, with the search for lower states, in the DFT code (64 atoms): 15 s on one H100.", "RPBE states of a free atom in the DFT code (1 atoms): 30 s on 8 vCPUs (AMD EPYC).", "RPBE points that settle a minimum, and its search for lower states, in the DFT code, 2 runs (65 atoms): 27 to 29 s each on one H100.", "RPBE points that settle a saddle, and its search for lower states, in the DFT code, 2 runs (65 atoms): 34 to 38 s each on one H100."]}